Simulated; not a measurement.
{"material": "amorphous Al₅₈Si₄₂ oxynitride with 50% N", "family": "silicate glasses and oxynitrides", "design": {"base": "Al", "second": "Si", "second_percent": 42, "third": null, "third_percent": 0, "fourth": null, "fourth_percent": 0, "nitrogen": 50}, "nominal_atomic_percent": {"Al": 24.49, "N": 28.89, "O": 28.89, "Si": 17.74}, "method": "The learned potential PET-MAD-S 1.6 cooled 6 melts of about 99 atoms (starting temperature 3700 to 4200 K) at 81 to 93 K/ps, with its pressure corrected to DFT's, to 45% of their starting temperature, and then to 300 K in a few ps. r²SCAN+rVV10 then relaxed each glass's atoms and volume at 0 K. Springs kept the hot anions from pairing. So fast a quench leaves more disorder than a real glass has, and the composition may really crystallise or unmix. VASP then calculated the cells in r²SCAN+rVV10 at one k-point, without spin. A learned potential proposes how the ions follow a strain or a field, and directions in which it slides are pinned. That can leave one cell's modulus a fifth too high. The moduli are Voigt's averages, an upper bound. Neighbours are counted within 1.32 times the cation's usual distance to its three nearest anions, and their means are over the cations. The mean bond length averages each kind of bond's median. The formation energy is from the elements' crystals and molecules, with no correction. The electrons' responses are plain r²SCAN's. The spectrum is of independent electrons on a finer mesh, with the empty bands raised by HSE06's shift. Tauc's line is fitted where α is 30,000 to 200,000 per cm, and no gap is given where it ends well below the cells' lowest transitions. The index is at 633 nm, from ε∞ in a finite field, with that spectrum's dispersion.", "check_against_measurements": {"summary": "Against measurements on dense films and bulk glasses of oxides and oxynitrides, this method's mean error, and its root-mean-square error in a change, were: density 1% low and 5% (45 cases); Young's modulus 18% low and 21% (29 cases); index 1% high and 3% (34 cases); dielectric constant κ 3% low and 37% (76 cases); Tauc gap 13% low and 23% (31 cases, and 1 with no value). Over amorphous materials of all sorts, they were 1% high and 2% for 50 bond lengths, and 1% high and 13% for 53 coordination numbers. No formation energy or thermal conductivity was compared.", "properties": {"density": {"bar": "met", "least_change_taken_as_resolved": "12%"}, "Young's modulus": {"bar": "missed, with an error in a change of 21% (23% among films), against a bar of 11% and 64% for predicting no change", "least_change_taken_as_resolved": "26%"}, "refractive index": {"bar": "missed, with an error in a change of 4.1% among films, against a bar of 3.5% and 19% for predicting no change", "least_change_taken_as_resolved": "7%"}, "dielectric constant κ": {"bar": "missed, with an error in a change of 37% (45% among films), against a bar of 15% and 90% for predicting no change", "least_change_taken_as_resolved": "57%"}, "Tauc gap": {"bar": "missed, with an error in a change of 23%, against a bar of 9% and 39% for predicting no change", "least_change_taken_as_resolved": "26%"}, "mean bond length": {"bar": "missed, with an error in a change of 2.7% among films, against a bar of 2% and 22% for predicting no change", "least_change_taken_as_resolved": "4%"}, "mean coordination number": {"bar": "missed, with an error in a change of 13% (15% among films), against a bar of 10% and 69% for predicting no change", "least_change_taken_as_resolved": "17%"}}}, "density_g_per_cm3": {"mean": 3.036, "standard_error": 0.015, "cells": 6}, "youngs_modulus_gpa": {"mean": 180.684, "standard_error": 8.828, "cells": 6}, "refractive_index": {"mean": 1.847, "standard_error": 0.006, "cells": 4}, "static_dielectric_constant": {"mean": 8.667, "standard_error": 0.299, "cells": 4}, "tauc_gap_ev": {"mean": 4.885, "standard_error": 0.078, "cells": 4}, "mean_coordination": {"mean": 4.188, "standard_error": 0.031, "cells": 6}, "mean_bond_length_angstrom": {"mean": 1.796, "standard_error": 0.005, "cells": 6}, "formation_energy_ev_per_atom": {"mean": -2.097, "standard_error": 0.01, "cells": 6}, "neighbours": {"Al": {"N": {"number": 2.324, "median_distance_angstrom": 1.89}, "O": {"number": 1.986, "median_distance_angstrom": 1.825}}, "N": {"Al": {"number": 1.971, "median_distance_angstrom": 1.89}, "Si": {"number": 1.491, "median_distance_angstrom": 1.731}}, "O": {"Al": {"number": 1.684, "median_distance_angstrom": 1.825}, "Si": {"number": 0.977, "median_distance_angstrom": 1.654}}, "Si": {"N": {"number": 2.429, "median_distance_angstrom": 1.731}, "O": {"number": 1.59, "median_distance_angstrom": 1.654}}}, "spectrum": {"note": "Near and below the gap it includes the defect states that so fast a quench leaves.", "photon_energy_ev": [3.9, 4.4, 4.9, 5.4, 5.9, 6.4, 6.9, 7.4, 7.9], "epsilon_2": [0.0, 0.012, 0.043, 0.12, 0.291, 0.554, 0.91, 1.409, 1.988]}, "notes_on_the_results": {"remarks": ["HSE06's highest filled and lowest empty levels at Γ, which may be a defect's, lie 4.23, 4.38, 4.73, 4.53 eV apart in the cells. It puts the six levels on each side of the gap 0.90 eV further apart, on average, than r²SCAN does.", "Tauc's line is fitted to the cells' mean r²SCAN spectrum of independent electrons, raised by that much, where α is 30,000 to 200,000 cm⁻¹. α first reaches 10,000 cm⁻¹ at 5.10 eV and 100,000 cm⁻¹ at 6.60 eV.", "The cells' own indices are 1.847, 1.836, 1.842, 1.864, and those cells' mean density is 3.024 g/cm³."]}, "run_times": ["melt and quench on the learned potential PET-MAD-S 1.6, 6 runs (97 to 102 atoms): 4,398 to 5,297 s each on 4 vCPUs (Intel Xeon).", "r²SCAN+rVV10 relaxation in VASP, 6 runs (97 to 102 atoms): 125 to 350 s each on 16 vCPUs (AMD EPYC, Intel Xeon).", "r²SCAN response to a field in VASP, 4 runs (97 to 102 atoms): 560 to 841 s each on 16 vCPUs (AMD EPYC).", "r²SCAN+rVV10 force constants in VASP, 4 runs (97 to 102 atoms): 351 to 556 s each on 16 vCPUs (AMD EPYC, Intel Xeon).", "r²SCAN+rVV10 elastic constants in VASP, 6 runs (97 to 102 atoms): 404 to 989 s each on 16 vCPUs (AMD EPYC, Intel Xeon).", "HSE06 levels in VASP, 4 runs (97 to 102 atoms): 73 to 102 s each on 16 vCPUs (AMD EPYC, Intel Xeon).", "r²SCAN optical spectrum in VASP, 4 runs (97 to 102 atoms): 272 to 465 s each on 16 vCPUs (AMD EPYC, Intel Xeon)."]}